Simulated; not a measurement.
{"formula": "TiSeS", "space_group": "P6_3mc", "property": "band gap", "method": {"name": "HSE06, without phonons or spin–orbit coupling, but for the values that name the coupling", "program": "dft", "known_error": "In our tests on 27 semiconductors to which it gave under 1 eV, HSE06 missed the measured gap by 0.2 eV on average."}, "notes": ["The change that spin–orbit coupling makes to the gap is from HSE06 made self-consistent with it.", "The gap with the coupling is the one to compare with measurement.", "In our tests on 16 gaps under 4 eV, HSE06 with the coupling was 0.2 eV narrower than measured on average, and it can be 1 eV narrower in an ionic crystal.", "Coordinates of k are in the reciprocal axes of the conventional cell."], "caution": "The crystal's structure or ground state is in some doubt; see the notes after the results.", "values": {"band_gap_eV": 0.26, "gap_type": "indirect", "valence_top_at": "Γ", "conduction_bottom_at": "M", "least_direct_gap_eV": 0.68, "least_direct_gap_at": "Γ", "band_gap_with_spin_orbit_eV": 0.13, "conduction_bottom_with_spin_orbit_at": "near k = (0.47, 0, 0)", "least_direct_gap_with_spin_orbit_eV": 0.53}, "structure": {"cell": {"a": 3.474, "c": 12.134}, "sites": [["Ti", "2b", "1/3", "2/3", 0], ["Se", "2b", "1/3", "2/3", 0.369], ["S", "2a", 0, 0, 0.1102]], "relaxed_in": "r²SCAN+rVV10", "starting_structure": "a calculated one from the Open Quantum Materials Database"}, "ground_state": {"method": "r²SCAN+rVV10", "program": "dft", "energy_above_hull_meV_per_atom": 8, "band_gap_eV": 0.0, "magnetic_order": "none"}, "notes_on_the_results": {"notes": ["The remaining notes are on the crystal's structure and ground state.", "The crystal lies 8 meV per atom above another structure of this formula, one from the Materials Project in space group P3m1.", "The ground state's bands, in r²SCAN+rVV10, touch or overlap only slightly, and that functional can close a real gap."]}, "run_times": {"this_property": ["HSE06 single point with band energies, 2 runs (6 atoms, 192 k-points, bands at 3 k-points): 26 to 31 s each on 16 vCPUs (AMD EPYC).", "HSE06 single point (6 atoms, 192 k-points): 15 s on 16 vCPUs (AMD EPYC).", "r²SCAN+SOC single point with band energies (6 atoms, 300 k-points, with a search for the band edges over many further k-points): 16 s on 16 vCPUs (Intel Xeon).", "HSE06+SOC single point with band energies, 2 runs (6 atoms, 192 k-points): 1.9 min (bands at 1 k-point) and 4.2 min (bands at 3 k-points) on 16 vCPUs (AMD EPYC).", "r²SCAN single point, 2 runs (6 atoms): 5 s (98 k-points) and 9 s (784 k-points) on 4 vCPUs (AMD EPYC).", "r²SCAN single point with band energies, 2 runs (6 atoms, 484 k-points): 11 s (bands at 13 k-points) and 18 s (bands at 180 k-points) on 4 vCPUs (AMD EPYC).", "r²SCAN single point with band energies (6 atoms, 484 k-points, bands at 450 k-points): 9 s on 16 vCPUs (AMD EPYC).", "Together these used 2.1 vCPU-hours."]}}